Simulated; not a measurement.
{"formula": "Hf6Ga2Al", "space_group": "P-62m", "property": "optical response and colour of a metal", "method": {"name": "r²SCAN", "program": "dft", "known_error": "In our tests on 21 metals, its reflectance near 633 nm missed the measured one by 4 percentage points in the median, but by 19 to 28 in copper, TiN and AuAl₂, and in an earlier test by 38 in VN."}, "notes": ["The spectrum is that of independent particles, without local fields or spin–orbit coupling. The free electrons' damping isn't calculated, but taken as 0.1 eV. The transitions between bands are smeared by 0.1 eV, and their lifetimes, which would smooth peaks and dips, are left out.", "A reflectance is a flat surface's at normal incidence, and the colour is that of its mirror reflection in daylight. They and ε are means over polarisations. The film is free-standing and has that mean ε, and the sunlight is AM1.5G. The sphere is far smaller than the wavelength, and a value for a range is a mean over photon energy. The dip is the lowest clear local minimum from 390 to 750 nm, and its place is only rough.", "The lowest plasmon is taken as the first energy at which ε₁ rises through zero with an ε₂ under 2, or under 5 if that zero is sharp. The strongest peak of energy loss can lie far higher. Over 8 eV ε₁ often grazes zero, so the plasmon can be many eV wide, and another zero could have counted. Its energy hasn't been tested against measurement."], "structure": {"cell": {"a": 7.503, "c": 3.691}, "sites": [["Hf", "3f", 0.2692, 0, 0], ["Hf", "3g", 0.6032, 0, 0.5], ["Ga", "2c", "1/3", "2/3", 0], ["Al", "1b", 0, 0, 0.5]], "relaxed_in": "r²SCAN", "starting_structure": "a calculated one from the Alexandria database"}, "values": {"unscreened_plasma_energy_of_free_electrons_eV": 3.36, "least_unscreened_plasma_energy_over_polarisations_eV": 2.0, "polarisation_of_plasmon_and_onset": "along c", "lowest_plasmon_eV": 16.01, "interband_onset_eV": null, "reflectance_percent": {"450 nm": 43, "550 nm": 57, "633 nm": 51, "650 nm": 52}, "permittivity_at_633_nm": {"ε1": 3.2, "ε2": 20}, "dip_in_reflectance": {"wavelength_nm": 620, "reflectance_percent": 51}, "interband_ε2": {"0.5 eV": 43, "0.75 eV": 35, "1 eV": 25, "1.25 eV": 25, "1.5 eV": 25, "2 eV": 20, "3 eV": 11, "5 eV": 11}, "colour_CIELAB": {"L*": 79, "a*": -9, "b*": 9, "C*": 13}, "sunlight_absorbed_by_an_opaque_piece_percent": 45, "daylight_through_a_10_nm_film_percent": 21, "width_of_hyperbolic_range_eV": 0.0, "absorption_of_a_small_sphere_in_water_um2_per_um3": {"400 to 700 nm": 18, "700 to 1350 nm": 5.8}, "mean_interband_ε2_from_800_to_2500_nm": 29}, "ground_state": {"method": "r²SCAN", "program": "dft", "energy_above_hull_meV_per_atom": 67, "magnetic_order": "none"}, "notes_on_the_results": {"notes": ["The free electrons' plasma energy is 3.36 eV (2.0 across c and 5.1 along c). The plasmon is given for light polarised along c, where the crystal conducts best. That polarisation's ε₁ first rises through zero at 1.23 eV, but with an ε₂ of 13 that is too damped to count as a plasmon. The lowest zero that is sharp, or has little loss, is the plasmon at 16.01 eV. By axis, the lowest plasmons are: 6.23 eV (a zero at 0.27 eV is too damped) across c and none under 8 eV (a zero at 1.23 eV is too damped) along c.", "Up to 8 eV, the mean ε₂ of the transitions between bands has a local peak of 11 at 5.0 eV. For light polarised along c, the ε₂ of the transitions between bands is already over 1 at 0.3 eV, the lowest energy that is looked at, so no onset is given. A clear window, in which it stays under 1 just above the plasmon, is looked for only where the plasmon lies under 5 eV.", "At 633 nm, depending on the polarisation, it reflects 54% across c and 46% along c, a contrast of 8 points.", "Between 0.5 and 5 eV, a small sphere of it in water absorbs with its most prominent peak at 2.72 eV, where its cross-section for each volume is 30 μm² per μm³ and ε is −0.32 + 7.6i for the polarisation that absorbs most. By 5 eV that cross-section has risen further, to 44. The sphere's plasmon needs ε₁ near −3.5 and a small ε₂.", "From 0.3 eV, the lowest energy that is looked at, to 1.23 eV, ε₁ is negative for one polarisation and positive for another, and that is the widest of several such stretches. But to count as hyperbolic it has to be larger in size than ε₂ in both, and no such range is 0.05 eV wide. Within that stretch it comes nearest at 1.15 eV, where ε is 12 + 27i across c and −5.0 + 11i along c."]}, "run_times": {"this_property": ["r²SCAN single point with independent-particle optics (9 atoms, 432 k-points, 177 bands, k·p interpolation between the k-points): 1.8 min on 4 vCPUs (AMD EPYC)."]}}